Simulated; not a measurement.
{"formula": "LiInSiO4", "space_group": "Pnma", "property": "electronic permittivity and Born charges", "method": {"name": "HSE06 perturbation theory, with the ions held, on the structure from r²SCAN", "program": "dft", "known_error": "In our tests of HSE06 on 19 crystals without moments, the electronic permittivity was typically 2% from the measured one, and at worst 35% too low."}, "notes": ["The indices and the reflectance, at normal incidence, hold well below the gap and above the vibrations, and the polarisability is by Clausius and Mossotti's relation. A single permittivity is a mean over directions, and the single index and the reflectance follow from the mean electronic permittivity. The principal indices are listed lowest first, and the birefringence is their spread.", "Tensors have x along a and y in the plane of a and b, and a Born tensor is that of the atom at its site's listed position, with a row for each direction of the field. An element's sites are numbered in the structure's order.", "The structure's stability wasn't tested in HSE06.", "The remaining notes are on the crystal's structure and ground state.", "The gap in r²SCAN is typically 20 to 30% too narrow, by our tests."], "values": {"electronic_permittivity": 3.04, "refractive_index": 1.74, "principal_refractive_indices": [1.727, 1.747, 1.757], "birefringence": 0.03, "reflectance_below_the_gap": 0.073, "electronic_polarisability_Å3_per_formula_unit": 7.46, "electronic_permittivity_tensor": [[3.09, 0, 0], [0, 3.05, 0], [0, 0, 2.98]], "born_charges_e": [{"site": "Li", "mean": 1.13, "tensor": [[1.07, -0.17, -0.01], [-0.12, 1.06, -0.08], [0, -0.12, 1.26]]}, {"site": "In", "mean": 3.37, "tensor": [[3.45, 0, -0.05], [0, 3.5, 0], [0.11, 0, 3.16]]}, {"site": "Si", "mean": 3.07, "tensor": [[3.2, 0, -0.19], [0, 2.99, 0], [0.24, 0, 3.03]]}, {"site": "O1", "mean": -1.86, "tensor": [[-2.6, 0, -0.06], [0, -1.45, 0], [0.08, 0, -1.52]]}, {"site": "O2", "mean": -1.82, "tensor": [[-1.65, 0, 0.34], [0, -1.39, 0], [0.32, 0, -2.41]]}, {"site": "O3", "mean": -1.95, "tensor": [[-1.73, 0.31, 0.28], [0.35, -2.35, 0.1], [0.3, 0.13, -1.76]]}]}, "structure": {"cell": {"a": 10.493, "b": 6.073, "c": 4.846}, "sites": [["Li", "4a", 0, 0, 0], ["In", "4c", 0.2246, 0.25, 0.4768], ["Si", "4c", 0.4119, 0.25, 0.922], ["O", "4c", 0.0543, 0.25, 0.7079], ["O", "4c", 0.4031, 0.25, 0.2531], ["O", "8d", 0.1626, 0.5414, 0.2703]], "relaxed_in": "r²SCAN", "starting_structure": "a measured one from the Crystallography Open Database"}, "ground_state": {"method": "r²SCAN", "program": "dft", "energy_above_hull_meV_per_atom": 0, "magnetic_order": "none"}, "run_times": {"this_property": ["HSE06 single point (28 atoms, 8 k-points): 12 s on 16 vCPUs (AMD EPYC).", "HSE06 DFPT permittivity and Born charges with their ground state (28 atoms, 8 k-points, further k-points of its own for the field's response): 83 s on 16 vCPUs (AMD EPYC).", "Together these used 25 vCPU-minutes."]}}